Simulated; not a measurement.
{"material": "P4/mcc TaTe₄(100) on Fd-3m LiGa(100)", "family": "joints between two conductors", "design": {"substrate": "LiGa", "film": "TaTe4", "fit": 1}, "method": "One abrupt interface between two stoichiometric slabs in vacuum, at 0 K, with the film strained to the substrate. Indices are on the axes of each space group's standard setting. Each crystal was relaxed beforehand in r²SCAN+rVV10 in VASP. The learned potential PET-MAD ranked its faces and endings, and with D3 chose the arrangement, and but for magnetic metals and some other magnets set the film's thinning and inner displacements and each slab's far face, which DFT holds as they are. r²SCAN+rVV10 in our DFT code (PAW, 480 eV, dipole correction) relaxed up to 6 Å on each side of the interface, and the same atoms of each slab alone, for up to three pairs of endings. The values are those of the pair with the highest work of separation less the cost of its two cuts, which is the potential's less what the bare slabs gain in DFT.", "check_against_measurements": {"summary": "The works were compared with published values for 30 pairs. The 6 pairs of solid elements, whose values rest on estimated surface energies, were 0.27 J/m² off (root mean square), but the 24 of a metal on a carbide, nitride or boride, mostly measured as liquid drops and then raised by 28% (the median by which the solid metals' calculated surface energies exceed their liquids' measured surface tensions), were 1.3 J/m² too high on average, and their differences hardly beat predicting none (1.15 against 1.26 J/m²). The work functions of 41 faces, nearly all of elements, were 0.31 eV off, and 0.11 eV too low on average. Works between other compounds, and the distance, are unchecked. About a fifth of the library was added after this comparison: most of its magnets, ordered alloys and semimetals, every crystal of over 24 atoms, and those with Pr, Nd or a noble gas.", "properties": {"work of separation": {"bar": "missed, with an error in a change of 1.18 J/m², against a bar of 0.45 and 1.44 for predicting no change", "least_change_taken_as_resolved": "1.45 J/m²"}, "contact potential": {"bar": "missed, with an error in a change of 0.41 eV, against a bar of 0.30 and 0.82 for predicting no change", "least_change_taken_as_resolved": "0.45 eV"}}}, "warnings": ["Nothing tests how far the two crystals would react in time, or whether this interface could be grown. Other faces, endings or oxygen contents can give very different values."], "caution": "Some of these results are doubtful; see the notes after them.", "substrate": {"formula": "LiGa", "space_group": "Fd-3m", "lattice_lengths_A": [6.139, 6.139, 6.139], "face": "(100)", "cells_in_the_ending": 1, "outer_planes_before_relaxing": "LiGa, LiGa at 1.5 Å", "on_the_relaxed_bare_face": "each element's outermost atom lies at a depth of 0.0 Å for Li and 0.5 Å for Ga", "bare_work_function_eV": 3.78}, "film": {"formula": "TaTe4", "space_group": "P4/mcc", "lattice_lengths_A": [6.552, 6.552, 6.866], "face": "(100)", "cells_in_the_ending": 1, "outer_planes_before_relaxing": "Te₂, Te₂ at 1.2 Å, Ta₂ at 2.1 Å", "on_the_relaxed_bare_face": "each element's outermost atom lies at a depth of 0.0 Å for Te and 2.2 Å for Ta", "note": "The lattice lengths are the unstrained crystal's, and the bare levels the strained film's.", "bare_work_function_eV": 4.76}, "fit": "2 cells of TaTe₄(100) on 5 of LiGa(100), with [011] along [01-3], in 94.2 Å² and 120 atoms; the film is strained by +4.8% and +0.0% in the plane and −1.0% along its normal", "values": {"work_of_separation_J_per_m2": 1.1, "shortest_distance_across_A": 2.62, "contact_potential_eV": 0.97}, "standard_errors": {}, "definitions": {"work_of_separation_J_per_m2": "The energy to part the interface into two relaxed slabs, with the film still strained.", "shortest_distance_across_A": "The shortest distance between an atom of the substrate and one of the film.", "contact_potential_eV": "The film's work function less the substrate's, on the bare faces that join."}, "search": ["the learned potential PET-MAD, with D3's dispersion, relaxed 32 placings, and has a work of separation of 1.15 J/m² for this one", "LiGa ends, before relaxing and in one cell of its face, in LiGa, LiGa at 1.5 Å", "TaTe₄ ends, before relaxing and in one cell of its face, in Te₂, Te₂ at 1.2 Å, Ta₂ at 2.1 Å"], "other_endings": [], "bonding": "shortest distance across 2.62 Å (Te–Ga, the film's atom first); contacts within 1.17 times their covalent radii and 0.7 Å of both atoms' shortest: Te–Ga 6.4 per nm² at 2.62–2.91 Å, Te–Li 14.9 per nm² at 2.62–3.07 Å", "structure": {"cell_A": [[4.341, 8.682, 0.0], [-8.682, 4.341, 0.0], [0.0, 0.0, 38.4]], "symbols": "Li Ga Li Ga Li Ga Li Ga Li Ga Li Ga Li Ga Li Ga Li Ga Li Ga Li Ga Li Ga Li Ga Li Ga Li Ga Li Ga Li Ga Li Ga Li Ga Li Ga Li Ga Li Ga Li Ga Li Ga Li Ga Li Ga Li Ga Li Ga Li Ga Li Ga Li Ga Li Ga Li Ga Li Ga Li Ga Li Ga Li Ga Li Ga Li Ga Li Ga Te Te Te Te Ta Ta Te Te Te Te Te Te Te Te Ta Ta Te Te Te Te Te Te Te Te Ta Ta Te Te Te Te Te Te Te Te Ta Ta Te Te Te Te", "substrate_atoms": 80, "positions_from_the_learned_potential_A": [[-2.16, 4.34, 7.04], [-4.34, 6.51, 7.46], [-2.17, 6.51, 9.0], [-4.34, 4.34, 8.96], [-4.34, 6.51, 10.55], [-2.17, 4.34, 10.58], [-4.34, 4.34, 12.11], [-2.17, 6.51, 12.13], [-2.19, 4.29, 13.7], [-4.39, 6.52, 13.7], [-2.2, 6.44, 15.14], [-4.37, 4.31, 15.35], [-4.12, 6.73, 16.79], [-2.08, 4.24, 16.82], [-4.5, 4.17, 18.42], [-1.7, 6.48, 17.92], [-2.16, 8.68, 7.04], [-4.34, 10.85, 7.46], [-2.17, 10.85, 9.0], [-4.34, 8.68, 8.96], [-4.34, 10.85, 10.55], [-2.17, 8.68, 10.58], [-4.34, 8.68, 12.11], [-2.17, 10.85, 12.13], [-2.19, 8.69, 13.69], [-4.31, 10.88, 13.64], [-2.2, 10.86, 15.27], [-4.34, 8.77, 15.19], [-4.67, 10.96, 16.97], [-2.09, 8.66, 16.64], [-4.94, 9.06, 19.26], [-2.59, 10.64, 18.22], [-6.51, 4.34, 7.04], [-0.0, 2.17, 7.46], [-6.51, 6.51, 9.0], [-8.68, 4.34, 8.96], [0.0, 2.17, 10.55], [-6.51, 4.34, 10.58], [-8.68, 4.34, 12.11], [-6.51, 6.51, 12.13], [-6.52, 4.36, 13.73], [0.01, 2.14, 13.64], [-6.56, 6.48, 15.36], [-0.06, 0.04, 15.28], [-0.1, 2.16, 17.17], [-6.68, 4.25, 16.88], [-3.93, 12.77, 19.5], [-6.27, 6.48, 18.18], [-6.51, 8.68, 7.04], [-0.0, 6.51, 7.46], [2.17, 6.51, 9.0], [0.0, 4.34, 8.96], [0.0, 6.51, 10.55], [-6.51, 8.68, 10.58], [0.0, 4.34, 12.11], [2.17, 6.51, 12.13], [-6.52, 8.64, 13.71], [0.01, 6.5, 13.63], [2.25, 6.54, 15.1], [-0.0, 4.19, 15.22], [0.05, 6.56, 16.33], [-6.5, 8.7, 16.78], [-1.08, 4.47, 19.72], [1.51, 6.43, 18.26], [2.18, 8.68, 7.04], [-4.34, 2.17, 7.46], [-2.17, 2.17, 9.0], [0.0, 8.68, 8.96], [-4.34, 2.17, 10.55], [2.17, 8.68, 10.58], [0.0, 8.68, 12.11], [-2.17, 2.17, 12.13], [2.21, 8.71, 13.65], [-4.35, 2.2, 13.65], [-2.2, 2.11, 15.27], [0.02, 8.76, 15.08], [-0.11, 10.55, 16.97], [2.05, 8.64, 16.86], [-0.23, 7.9, 19.76], [-2.24, 2.0, 18.62], [-5.56, 4.81, 31.36], [-3.37, 1.93, 31.36], [3.5, 7.83, 30.26], [0.59, 3.24, 30.26], [-4.46, 3.37, 29.16], [0.96, 8.8, 29.16], [-7.09, 4.31, 28.33], [-1.83, 2.44, 28.34], [2.49, 7.5, 27.07], [1.62, 3.58, 27.07], [-5.82, 4.66, 24.84], [-2.98, 2.01, 24.97], [3.57, 7.83, 23.85], [0.38, 3.38, 23.83], [-4.51, 2.91, 22.72], [1.05, 8.59, 22.96], [-6.76, 4.32, 21.8], [-2.01, 2.18, 21.79], [2.42, 7.32, 20.68], [1.35, 3.19, 20.33], [0.95, 6.98, 31.36], [-5.54, 8.44, 31.36], [-3.01, 5.66, 30.26], [-1.58, 9.75, 30.26], [2.05, 5.54, 29.16], [-5.55, 6.63, 29.16], [-0.57, 6.48, 28.33], [-4.0, 8.95, 28.34], [-4.02, 5.33, 27.07], [-0.55, 10.09, 27.07], [0.51, 6.86, 25.17], [-5.17, 8.53, 25.04], [-3.45, 5.49, 23.32], [-1.56, 9.5, 23.59], [1.98, 5.68, 23.06], [-5.98, 6.86, 22.84], [-0.6, 6.37, 22.01], [-4.36, 8.93, 22.0], [-3.78, 6.44, 19.52], [-0.45, 10.6, 19.85]], "relaxed_positions_A": [[-2.16, 4.34, 7.04], [-4.34, 6.51, 7.46], [-2.17, 6.51, 9.0], [-4.34, 4.34, 8.96], [-4.34, 6.51, 10.55], [-2.17, 4.34, 10.58], [-4.34, 4.34, 12.11], [-2.17, 6.51, 12.13], [-2.19, 4.29, 13.72], [-4.38, 6.52, 13.71], [-2.22, 6.45, 15.21], [-4.37, 4.33, 15.38], [-4.13, 6.72, 16.88], [-2.11, 4.22, 16.84], [-4.46, 4.16, 18.49], [-1.72, 6.45, 17.99], [-2.16, 8.68, 7.04], [-4.34, 10.85, 7.46], [-2.17, 10.85, 9.0], [-4.34, 8.68, 8.96], [-4.34, 10.85, 10.55], [-2.17, 8.68, 10.58], [-4.34, 8.68, 12.11], [-2.17, 10.85, 12.13], [-2.21, 8.7, 13.7], [-4.31, 10.88, 13.66], [-2.22, 10.88, 15.35], [-4.34, 8.77, 15.27], [-4.63, 10.96, 17.07], [-2.1, 8.67, 16.73], [-4.83, 9.08, 19.38], [-2.51, 10.69, 18.34], [-6.51, 4.34, 7.04], [-0.0, 2.17, 7.46], [-6.51, 6.51, 9.0], [-8.68, 4.34, 8.96], [0.0, 2.17, 10.55], [-6.51, 4.34, 10.58], [-8.68, 4.34, 12.11], [-6.51, 6.51, 12.13], [-6.52, 4.35, 13.74], [0.01, 2.15, 13.67], [-6.51, 6.48, 15.4], [-0.05, 0.03, 15.33], [-0.0, 2.2, 17.11], [-6.68, 4.26, 16.99], [-4.02, 13.08, 19.63], [-6.28, 6.54, 18.3], [-6.51, 8.68, 7.04], [-0.0, 6.51, 7.46], [2.17, 6.51, 9.0], [0.0, 4.34, 8.96], [0.0, 6.51, 10.55], [-6.51, 8.68, 10.58], [0.0, 4.34, 12.11], [2.17, 6.51, 12.13], [-6.5, 8.65, 13.73], [-0.0, 6.5, 13.66], [2.26, 6.53, 15.19], [0.0, 4.22, 15.26], [0.02, 6.59, 16.38], [-6.5, 8.71, 16.86], [-1.06, 4.34, 19.8], [1.56, 6.46, 18.25], [2.18, 8.68, 7.04], [-4.34, 2.17, 7.46], [-2.17, 2.17, 9.0], [0.0, 8.68, 8.96], [-4.34, 2.17, 10.55], [2.17, 8.68, 10.58], [0.0, 8.68, 12.11], [-2.17, 2.17, 12.13], [2.2, 8.7, 13.67], [-4.36, 2.21, 13.68], [-2.19, 2.11, 15.32], [0.01, 8.76, 15.11], [-0.08, 10.58, 16.98], [2.03, 8.66, 16.87], [-0.23, 7.86, 19.79], [-2.13, 2.01, 18.47], [-5.64, 4.66, 31.52], [-3.45, 1.77, 31.51], [3.42, 7.67, 30.42], [0.51, 3.09, 30.42], [-4.54, 3.22, 29.32], [0.88, 8.64, 29.32], [-7.16, 4.15, 28.49], [-1.91, 2.29, 28.5], [2.41, 7.34, 27.23], [1.54, 3.43, 27.23], [-5.83, 4.6, 24.94], [-3.04, 1.85, 25.13], [3.56, 7.69, 23.89], [0.39, 3.21, 23.91], [-4.41, 2.89, 22.86], [1.08, 8.45, 23.05], [-6.61, 4.35, 21.87], [-1.93, 2.13, 22.0], [2.44, 7.25, 20.7], [1.43, 3.28, 20.56], [0.87, 6.83, 31.52], [-5.62, 8.29, 31.51], [-3.09, 5.5, 30.42], [-1.66, 9.6, 30.42], [1.97, 5.39, 29.32], [-5.63, 6.47, 29.32], [-0.65, 6.33, 28.49], [-4.08, 8.8, 28.5], [-4.1, 5.17, 27.23], [-0.63, 9.94, 27.23], [0.48, 6.71, 25.21], [-5.26, 8.51, 25.2], [-3.34, 5.46, 23.56], [-1.55, 9.51, 23.7], [1.94, 5.52, 23.04], [-5.84, 6.85, 22.98], [-0.64, 6.35, 22.07], [-4.22, 8.92, 22.12], [-3.76, 6.41, 19.63], [-0.3, 10.57, 19.94]], "largest_force_eV_per_A": 0.069}, "notes_on_the_results": {"warnings": ["The joined cell has rearranged, moving an atom of Li in LiGa by 1.9 Å and an atom of Te in TaTe₄ by 1.8 Å, and another search could end elsewhere.", "The crystals have begun to react or mix, and the values include that. These atoms have lost at least half of their shortest bonds to their own crystal, and are bonded to the other: 1 Li of LiGa (from Li to Te) and 1 Te of TaTe₄ (from Ta to Ga)."]}, "run_times": ["structure search with the learned potential PET-MAD and D3 (120 atoms): 269 s on 16 vCPUs (AMD EPYC).", "r²SCAN+rVV10 relaxation of a slab in our DFT code, 3 runs (40 to 120 atoms): 28 to 984 s each on 16 vCPUs (AMD EPYC).", "r²SCAN+rVV10 single point of a slab in our DFT code, 3 runs (40 to 120 atoms): 28 to 276 s each on 16 vCPUs (AMD EPYC, Intel Xeon)."]}